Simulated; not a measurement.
{"formula": "K2SnCl4", "space_group": "Cmmm", "property": "Bader charges", "method": {"name": "r²SCAN+rVV10, with Bader's analysis of the density", "program": "our DFT code", "known_error": "In our tests on over 100 crystals, our DFT code's and VASP's mean charges of an element differed by 0.01 e in the median, and by about 0.3 e at most, in perchlorates, where our DFT code's match a calculation with all the electrons."}, "notes": ["A Bader charge is not an oxidation state: in a salt it's usually smaller, and in an alloy it also counts how the atoms share the space.", "Our own script averages the atoms' charges, and gives any maximum of the density on a bond between two like atoms of a non-metal or metalloid to those atoms.", "The values leave out spin–orbit coupling.", "The remaining notes are on the crystal's structure and ground state.", "The crystal lies 48 meV per atom above another structure of this formula, one built by analogy with a form of K₂SrCl₄, in space group Cc.", "The gap of a halide in r²SCAN+rVV10 is typically 25 to 35% too narrow, by our tests."], "structure": {"cell": {"a": 8.923, "b": 12.428, "c": 4.285}, "sites": [["K", "4e", 0.25, 0.25, 0], ["Sn", "2c", 0.5, 0, 0.5], ["Cl", "4g", 0.2855, 0, 0], ["Cl", "4j", 0, 0.2723, 0.5]], "relaxed_in": "r²SCAN+rVV10", "starting_structure": "a calculated one from the Alexandria database"}, "values": {"mean_charges_e": {"K": 0.86, "Sn": 1.32, "Cl": -0.76}, "mean_basin_volumes_Å3": {"K": 21.5, "Sn": 22.7, "Cl": 35.8}}, "ground_state": {"method": "r²SCAN+rVV10", "program": "our DFT code", "energy_above_hull_meV_per_atom": 48, "magnetic_order": "none"}, "notes_on_the_results": {"notes": ["The basins leave out 12% of the cell, where the density is under 0.001 electrons per bohr³."]}, "run_times": {"this_property": ["Our DFT code, r²SCAN+rVV10 single point with Bader charges (7 atoms, 150 k-points): 26 s on 4 vCPUs (Intel Xeon)."]}}